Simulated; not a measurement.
{"formula": "C12H17Cl3N2Pd", "space_group": "P-1", "property": "effective masses", "method": {"name": "r²SCAN+rVV10 without spin–orbit coupling or phonons, as the bare bands' conductivity masses, averaged over each edge's carriers at 300 K", "program": "The DFT code and BoltzTraP2 26.3.1"}, "notes": ["A carrier's mass is the harmonic mean over directions.", "The distance to the next band is the least at one k-point, among the states within 0.1 eV of the edge.", "A density-of-states mass gives the effective density of states at 300 K, and can lie under the conductivity mass where a band isn't parabolic.", "Values are capped at 50 mₑ. A heavier mass is only rough, and the interpolation's noise can make it far too light.", "Coordinates of k are in the reciprocal axes of the conventional cell.", "The remaining notes are on the crystal's structure and ground state.", "In a crystal of molecules, the gap in r²SCAN+rVV10 was typically 35 to 45% narrower than by G₀W₀ in our tests."], "values": {"electron_mass_mₑ": 12, "electron_masses_by_direction_mₑ": {"at 13° from the normal to the ac plane": 6.4, "at 15° from [10−1]": 18, "at 19° from the normal to the bc plane": 33}, "electron_density_of_states_mass_mₑ": 9.9, "effective_density_of_conduction_states_at_300_K_per_cm3": 7.9e+20, "conduction_bottom_at": "zone-boundary point k = (0, 0.5, 0)", "distance_to_the_next_conduction_band_eV": 0.0, "hole_mass_mₑ": "over 50", "hole_masses_by_direction_mₑ": {"at 12° from the normal to the bc plane": 28, "at 13° from [011]": "over 50", "at 10° from [01−1]": "over 50"}, "hole_density_of_states_mass_mₑ": 18, "effective_density_of_valence_states_at_300_K_per_cm3": 1.9e+21, "valence_top_at": "zone-boundary point k = (0.5, 0, 0)", "distance_to_the_next_valence_band_eV": 0.01}, "structure": {"cell": {"a": 7.578, "b": 10.366, "c": 10.493, "alpha": 116.05, "beta": 101.31, "gamma": 90.37}, "sites": [["N", "2i", 0.1504, 0.381, 0.2432], ["N", "2i", 0.2804, 0.6336, 0.2368], ["H", "2i", 0.0081, 0.33, 0.3714], ["H", "2i", 0.0912, 0.1809, 0.2391], ["H", "2i", 0.0409, 0.2965, 0.0194], ["H", "2i", 0.1013, 0.741, 0.8151], ["H", "2i", 0.1532, 0.546, 0.0166], ["H", "2i", 0.1907, 0.9585, 0.2652], ["H", "2i", 0.2146, 0.2028, 0.0678], ["H", "2i", 0.1964, 0.7733, 0.5164], ["H", "2i", 0.2715, 0.129, 0.5262], ["H", "2i", 0.2795, 0.9426, 0.7786], ["H", "2i", 0.2992, 0.4448, 0.456], ["H", "2i", 0.3089, 0.3276, 0.9406], ["H", "2i", 0.3832, 0.3017, 0.3189], ["H", "2i", 0.3892, 0.5894, 0.0543], ["H", "2i", 0.4202, 0.4809, 0.3437], ["H", "2i", 0.449, 0.3903, 0.116], ["H", "2i", 0.4679, 0.2731, 0.7297], ["Pd", "2i", 0.0483, 0.5804, 0.2756], ["C", "2i", 0.0281, 0.281, 0.2605], ["C", "2i", 0.1738, 0.311, 0.0901], ["C", "2i", 0.2824, 0.5442, 0.084], ["C", "2i", 0.3133, 0.39, 0.0567], ["C", "2i", 0.325, 0.4047, 0.3473], ["C", "2i", 0.3226, 0.0202, 0.3125], ["C", "2i", 0.3318, 0.8294, 0.5642], ["C", "2i", 0.3698, 0.1144, 0.4595], ["C", "2i", 0.377, 0.9243, 0.7112], ["C", "2i", 0.4212, 0.7205, 0.3206], ["C", "2i", 0.4505, 0.0011, 0.2292], ["C", "2i", 0.4569, 0.8101, 0.4767], ["Cl", "2i", 0.0491, 0.1997, 0.701], ["Cl", "2i", 0.2323, 0.4853, 0.7027], ["Cl", "2i", 0.3933, 0.8772, 0.0465]], "relaxed_in": "r²SCAN+rVV10", "starting_structure": "a measured one from the Crystallography Open Database"}, "ground_state": {"method": "r²SCAN+rVV10", "program": "dft", "energy_above_hull_meV_per_atom": 196, "magnetic_order": "none"}, "notes_on_the_results": {"notes": ["The conduction band comes within 0.02 eV of its bottom at the zone-boundary point k = (0.5, −0.5, 0) too.", "The valence band comes within 0.02 eV of its top at the zone-boundary point k = (0.5, −0.5, 0) too.", "Holes, whose edge lies at the zone-boundary point k = (0.5, 0, 0): 28.5 mₑ at 12° from the normal to the bc plane, 58 at 13° from [011] and 170 at 10° from [01−1], with a harmonic mean of 51. Their band comes within 0.02 eV of that edge at the zone-boundary point k = (0.5, −0.5, 0), where the gap counts as direct. Their density-of-states mass, with all bands and valleys, is 17.7 mₑ. At the edge's own wavevector, the next band lies 0.07 eV lower. Among the states within 0.1 eV of the edge, that vertical distance falls to about 0.01 eV.", "The remaining notes are on the crystal's structure and ground state.", "Its volume ends 6% smaller than in the measured structure from which it began. The calculation leaves out thermal and zero-point expansion."], "on_the_method": {"known_error": "We have no test on crystals of molecules or on bands as narrow as its electrons' and holes', whose masses depend strongly on the functional, and whose real carriers often hop as small polarons."}}, "run_times": {"this_property": ["r²SCAN+rVV10 single point with band energies, 6 runs (70 atoms, 12 k-points): from 10 s (bands at 7 k-points) to 1.7 min (bands at 320 k-points) on 16 vCPUs, summing to 5.2 min.", "BoltzTraP2, band interpolation and Boltzmann transport (70 atoms, 12 bands, 300 irreducible k-points): 4 s on 4 vCPUs (AMD EPYC).", "Together these used 83 vCPU-minutes."]}}